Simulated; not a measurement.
{"film": "amorphous In–Ga–Zn oxide (In:Ga:Zn = 3:2:1)", "defect": "an oxygen vacancy", "method": "Plane-wave PAW DFT in VASP 6.6.1, with the potentials In_d, Ga_d_GW, Zn, O and H, at 450 eV, in a periodic amorphous cell of about 72 metal atoms, made self-consistent at the one k-point (¼, ¼, ¼). Each run begins with a rough one in PBEsol, which in a charged cell gives a BRMIX warning, as it starts from neutral atoms. Every run is a single point at a structure that r²SCAN relaxed in our DFT code, in a cell that a learned potential had quenched. A defect's structure is a minimum from a search about one site. It needn't be the lowest there, nor its charge the stable one. The cell has one defect for about 100 O, and a uniform background cancels any charge. Its O are matched to the perfect film's by the least movement, which also names any vacant site, and a distance from the defect is from the nearest of that site and its H. r²SCAN and LAK are meta-GGAs, and HSE06 is a screened hybrid. A quadrupole coupling, as NMR sees it, is C_Q = eQV_zz/h, where V_zz is the largest principal value in size of the electric field gradient at the nucleus, with the atoms at rest and no spin. η is that tensor's asymmetry, from 0 to 1, and near 1 the sign of C_Q means little. Q is 2.85783 for ²H, −25.58 for ¹⁷O, 772 for ¹¹⁵In, 107 for ⁷¹Ga and 122 for ⁶⁷Zn, in mb (Pyykkö, Mol. Phys. 116, 1328, 2018), the last good to 8%. The cores are frozen, so their polarisation is left out. The atoms described are any H, any hydroxyl's O, the nearest metal to any H on metal and, where electrons are trapped, the nearby metal or pair of metals whose spheres gain most s electrons in r²SCAN. Beside an H, those must also match the metals that hold the electrons in our DFT code. If that leaves no O or no metal, the most changed one is added, which is that within 4 Å whose 1s level the defect moves most, up or down. In, Ga and Zn count as bonded to O within 2.65, 2.35 and 2.5 Å, and to H within 2.45, 2.2 and 2.25, and H to O within 1.3.", "film's_making": "The film is modelled by 8 cubic, periodic and stoichiometric cells of 174 atoms, with no surface and no hydrogen of their own. A learned potential cooled each from a melt, at 10 K/ps from 1,900 to 700 K, at no pressure. r²SCAN relaxed the cells to zero pressure, though a cube keeps a shear stress of about 1 GPa, and aged them: it put a vacancy (neutral, and +2) or a proton at each O, or a hydride beside each metal atom, relaxed, undid that and relaxed again, and kept any form that was over 0.04 eV lower with no O–O or metal–metal bond. A wider search can still find lower ones. A sputtered or ALD film isn't made so, and its structure may differ.", "known_errors": "Against PySCF's r²SCAN with all electrons in 11 small molecules, the gradients at In, Ga and Zn were on average 10 to 12% too small with the usual potentials, and 2 to 4% with semicore ones, which free the next s and p shells. With either they were about 4% too small at O, and 3% too large at H. In four cells of amorphous InGaZnO₄, semicore potentials raised In's by 10%, Ga's by 9% and Zn's by 4%. No value here is corrected for that. In five defects' cells with the usual potentials, a cutoff of 600 eV or four k-points moved an element's in r²SCAN by under 1% on average. No larger cell was tried, and no second code has repeated a film.", "lab_check": "Against seven measured couplings of Zn, Ga and O in crystalline oxides and hydroxides, r²SCAN's median miss was 20%, which misses our bar of 15%, LAK's 20% and HSE06's 18%. r²SCAN's were 20 to 26% too small at three Ga, 43% at the one Zn, and up to 17% too large at three O. With semicore potentials, which we tried afterwards, its median miss was 18%. We found none at In or H, or in a film.", "series": "Quadrupole couplings: oxygen vacancies in amorphous In–Ga–Zn oxide (In:Ga:Zn = 3:2:1)", "cell": {"name": "cell 4, site 78", "atoms_with_no_defect": "In36 Ga24 Zn12 O102", "side_Å": 13.03, "film's_density_g/cm³": 6.15}, "charge": "+2", "metals_about_the_vacant_site_in_the_perfect_film": "InGa2Zn", "atoms_within_4_Å_of_the_defect_or_described_below,_by_their_numbers_in_this_cell,_xyz_in_Å": "the vacant site: 0.00 0.00 0.00; O 83: 0.22 2.14 0.70; In 27: 0.56 -0.54 -2.13; Ga 53: 1.64 0.95 1.28; Ga 51: -0.89 2.11 -0.79; O 97: -1.35 -1.27 -1.62; O 148: 0.56 1.51 -2.02; O 157: 2.24 -0.96 1.07; O 72: 0.43 0.35 2.64; O 125: -2.42 1.19 -0.41; Zn 64: -2.75 -0.66 -0.38; O 134: 0.97 -2.53 -1.09; Ga 55: 1.40 -2.60 0.71; Zn 62: -0.59 -1.31 2.73; O 86: 3.01 1.38 0.08; O 112: 0.09 -2.87 1.94; Zn 66: -0.68 2.27 2.54; O 76: 2.67 -0.61 -2.18; Ga 44: -0.73 -3.03 -1.66; O 77: -2.41 -0.79 2.57; In 30: 2.67 2.35 -1.71", "nuclei": [{"nucleus": "¹⁷O of atom 83", "is": "the most changed O within 4 Å", "neighbours_(and_how_many_O_each_metal_has)": "Ga at 1.86 Å (4 O), Ga at 1.94 Å (5 O), Zn at 2.05 Å (5 O), In at 2.36 Å (6 O)", "from_the_defect_Å": 2.26, "in_the_perfect_film": "Ga at 1.85 Å (5 O), Ga at 2.04 Å (5 O), Zn at 2.05 Å (5 O), In at 2.15 Å (6 O)", "moved_from_there_Å": 0.32, "in_the_perfect_film_in_r²SCAN": {"C_Q_MHz": -3.14, "η": 0.47}, "C_Q_MHz": {"r²SCAN": 3.38, "LAK": 3.23, "HSE06": 3.49}, "η": {"r²SCAN": 0.8, "LAK": 0.79, "HSE06": 0.82}}, {"nucleus": "¹¹⁵In of atom 27", "is": "the most changed metal within 4 Å", "neighbours": "O at 2.05, 2.11, 2.11, 2.13 and 2.28 Å; nearest metal Ga at 2.84 Å", "from_the_defect_Å": 2.27, "in_the_perfect_film": "O at 2.12, 2.12, 2.14, 2.17, 2.22 and 2.23 Å; nearest metal Ga at 2.86 Å", "moved_from_there_Å": 0.18, "in_the_perfect_film_in_r²SCAN": {"C_Q_MHz": 153, "η": 0.3}, "C_Q_MHz": {"r²SCAN": 285, "LAK": 282, "HSE06": 303}, "η": {"r²SCAN": 0.36, "LAK": 0.36, "HSE06": 0.36}}], "other_atoms_within_4_Å": {"columns": "the atom (and its neighbours), its distance from the defect in Å, C_Q in MHz in the perfect film in r²SCAN, the same here in r²SCAN, LAK and HSE06, and η here in r²SCAN", "rows": ["Ga 53 (5 O) 2.29 -20.4 -22.3 -22.6 -23.0 0.99", "Ga 51 (4 O, was 5 O) 2.42 23.7 32.9 33.2 34.0 0.24", "O 97 (InGaZn) 2.46 5.57 5.25 4.79 5.47 0.42", "O 148 (In3Ga) 2.59 -2.31 -2.13 -2.09 -2.18 0.53", "O 157 (InGa2, was In2Ga2) 2.66 2.63 4.40 4.21 4.54 0.23", "O 72 (InGaZn2) 2.70 2.59 2.67 2.50 2.78 0.54", "O 125 (InGaZn) 2.73 5.93 5.70 5.28 5.93 0.80", "Zn 64 (3 O, was 4 O) 2.86 26.4 44.1 45.1 44.9 0.50", "O 134 (InGa2) 2.92 -4.05 -3.78 -3.60 3.90 1.00", "Ga 55 (4 O) 3.04 9.9 8.9 8.9 9.4 0.50", "Zn 62 (4 O) 3.09 30.9 35.5 36.2 36.1 0.57", "O 86 (In2GaZn) 3.32 3.68 -2.71 -2.52 -2.88 0.77", "O 112 (InGaZn) 3.46 4.70 4.28 3.94 4.53 0.91", "Zn 66 (5 O) 3.48 -11.2 -14.4 -14.7 -15.0 0.92", "O 76 (In2Ga) 3.49 4.31 4.80 4.45 5.01 0.50", "Ga 44 (4 O) 3.53 11.3 11.7 11.8 12.1 0.89", "O 77 (In2Zn) 3.61 6.03 3.65 3.38 3.84 0.70", "In 30 (5 O) 3.94 -262 -324 -320 -342 0.76"]}, "run_times": ["r²SCAN ground state, with core levels and field gradients, in VASP, 2 runs (173 to 174 atoms): 548 to 900 s each on 16 vCPUs (AMD EPYC).", "LAK ground state, with core levels and field gradients, in VASP (173 atoms): 959 s on 16 vCPUs (AMD EPYC).", "HSE06 ground state, with core levels and field gradients, in VASP (173 atoms): 4,415 s on 16 vCPUs (AMD EPYC)."]}